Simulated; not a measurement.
{"formula": "MnFe5(PO4)6", "space_group": "P1", "property": "magnetic ground state among collinear orders", "method": {"name": "r²SCAN+U (U = 1.7 eV on Mn and 2.5 eV on Fe)", "program": "dft", "known_error": "On oxides and halides with a U in our tests, it told rightly whether a magnet has a net moment or is an antiferromagnet in 158 of 184, missed measured ordered moments by 0.3 μB on average, and gave an order to 10 of 11 that really have none. Its competing phases and elements may have used any of our builds. Put on one zero, their energies agreed within 0.13 meV per atom in nine of ten, but about one magnetic run in fifty ended in another state."}, "notes": ["The moments are spins alone, and a site's is that within a sphere whose radius is about 0.4 of its atom's shortest bond.", "A label such as Fe5 counts that element's sites, in the structure's order.", "In our tests on oxides, the gap in r²SCAN with a U missed measured ones by 0.5 eV on average, and was about as often too wide as too narrow.", "With a U, an order of the d orbitals can distort a crystal far more than it really does."], "caution": "Some of these results are doubtful; see the notes after them.", "values": {"magnetic_order": "ferrimagnetic", "kind_of_order_is_decided_in_this_method": true, "net_moment_μB_per_formula_unit": 1.0, "magnetisation_T": 0.027, "site_moments_μB": {"Mn": -3.27, "Fe5": 4.04, "Fe4": -3.96, "Fe3": 3.96, "Fe2": -4.09, "Fe1": 3.96, "O20": -0.04, "O2": 0.06, "O22": 0.07, "O18": 0.07, "O17": 0.09, "O13": 0.09, "O9": 0.09, "O12": -0.08, "O21": -0.08, "O16": -0.08, "O4": 0.08, "O8": 0.08, "O24": 0.09}, "list_of_orders": [{"order": "the ground state's order (spins opposed in all of the Fe4–Fe5 pairs at 2.93 Å, all of the Fe5–Mn pairs at 2.94 Å, all of the Fe2–Fe3 pairs at 2.95 Å, all of the Fe1–Fe2 pairs at 2.96 Å and all of the Fe1–Mn pairs at 4.21 Å)", "energy_meV_per_magnetic_atom": -22}, {"order": "spins opposed in none of the Fe4–Fe5 pairs at 2.93 Å, all of the Fe5–Mn pairs at 2.94 Å, all of the Fe2–Fe3 pairs at 2.95 Å, all of the Fe1–Fe2 pairs at 2.96 Å and none of the Fe1–Mn pairs at 4.21 Å", "energy_meV_per_magnetic_atom": -20}, {"order": "spins opposed in all of the Fe4–Fe5 pairs at 2.93 Å, all of the Fe5–Mn pairs at 2.94 Å, all of the Fe2–Fe3 pairs at 2.95 Å, none of the Fe1–Fe2 pairs at 2.96 Å and all of the Fe1–Mn pairs at 4.21 Å", "energy_meV_per_magnetic_atom": -19.7}, {"order": "Fe opposed to Mn (spins opposed in none of the Fe4–Fe5 pairs at 2.93 Å, all of the Fe5–Mn pairs at 2.94 Å, none of the Fe2–Fe3 pairs at 2.95 Å, none of the Fe1–Fe2 pairs at 2.96 Å and all of the Fe1–Mn pairs at 4.21 Å)", "energy_meV_per_magnetic_atom": -8.1}, {"order": "parallel spins", "energy_meV_per_magnetic_atom": 0}]}, "structure": {"cell": {"a": 8.272, "b": 8.349, "c": 8.423, "alpha": 61.23, "beta": 61.96, "gamma": 61.99}, "sites": [["Mn", "1a", 0, 0, 0], ["Fe", "1a", 0.2145, 0.2061, 0.2064], ["Fe", "1a", 0.3604, 0.3541, 0.3542], ["Fe", "1a", 0.5099, 0.4986, 0.4995], ["Fe", "1a", 0.7128, 0.7086, 0.7062], ["Fe", "1a", 0.8638, 0.8519, 0.8483], ["P", "1a", 0.1115, 0.3987, 0.8069], ["P", "1a", 0.3126, 0.8991, 0.5994], ["P", "1a", 0.4048, 0.808, 0.1016], ["P", "1a", 0.612, 0.3062, 0.904], ["P", "1a", 0.8089, 0.1044, 0.4035], ["P", "1a", 0.9114, 0.6057, 0.3059], ["O", "1a", 0.0393, 0.2401, 0.8516], ["O", "1a", 0.108, 0.9084, 0.7473], ["O", "1a", 0.1144, 0.4507, 0.2901], ["O", "1a", 0.1872, 0.3568, 0.9593], ["O", "1a", 0.2477, 0.8529, 0.0277], ["O", "1a", 0.2635, 0.4157, 0.6045], ["O", "1a", 0.3001, 0.104, 0.4466], ["O", "1a", 0.3624, 0.9614, 0.1751], ["O", "1a", 0.3646, 0.7462, 0.5208], ["O", "1a", 0.4183, 0.6039, 0.257], ["O", "1a", 0.457, 0.2894, 0.1044], ["O", "1a", 0.4633, 0.8549, 0.6807], ["O", "1a", 0.5422, 0.3493, 0.7465], ["O", "1a", 0.6051, 0.2612, 0.4212], ["O", "1a", 0.6085, 0.7942, 0.9484], ["O", "1a", 0.686, 0.4606, 0.863], ["O", "1a", 0.7565, 0.5345, 0.3401], ["O", "1a", 0.7701, 0.1032, 0.9169], ["O", "1a", 0.7965, 0.9487, 0.6075], ["O", "1a", 0.843, 0.0312, 0.2564], ["O", "1a", 0.8664, 0.6722, 0.4642], ["O", "1a", 0.9267, 0.7656, 0.1033], ["O", "1a", 0.9547, 0.6008, 0.7941], ["O", "1a", 0.9658, 0.1791, 0.3588]], "relaxed_in": "r²SCAN+U (U = 1.7 eV on Mn and 2.5 eV on Fe)", "starting_structure": "a calculated one from the Alexandria database"}, "ground_state": {"method": "r²SCAN+U", "program": "dft", "energy_above_hull_meV_per_atom": 49}, "notes_on_the_results": {"notes": ["By their coarse meshes of k-points, the list's energies can be several meV off.", "The crystal's relaxation began in space group R3 with 36 atoms in the primitive cell, and didn't keep that symmetry.", "Spins are opposed in all of the Fe4–Fe5 pairs at 2.93 Å and in all of the Fe5–Mn pairs at 2.94 Å.", "This is the lowest state found from 46 collinear starts. The list's distances and energies, per Mn or Fe atom, are from rougher runs with fewer k-points, on the structure relaxed from parallel spins. With the two compared states relaxed and with the full k-points, this state lies 22 meV per Mn or Fe atom below parallel spins. The list leaves out further states, from −18.3 up.", "The electrons with a U may settle in several states, and this is the lowest that a search found in this cell. The orbitals with a U have less symmetry than the starting structure, and the atoms were free to follow. A run that starts from free atoms' orbitals, with high parallel spins, ends instead in a metal. That lies 5 meV per atom above the lowest state that a search of the orbitals finds, with both on a starting guess that a learned potential had relaxed and DFT hadn't."]}}